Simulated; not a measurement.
{"material": "P-62m Pd₂Si(0001) on Fm-3m CoSi₂(111)", "family": "joints between two conductors", "design": {"substrate": "CoSi2", "film": "Pd2Si", "fit": 1}, "method": "One abrupt interface between two stoichiometric slabs in vacuum, at 0 K, with the film strained to the substrate. Indices are on the axes of each space group's standard setting. Each crystal was relaxed beforehand in r²SCAN+rVV10 in VASP. The learned potential PET-MAD ranked its faces and endings, and with D3 chose the arrangement, and but for magnetic metals and some other magnets set the film's thinning and inner displacements and each slab's far face, which DFT holds as they are. r²SCAN+rVV10 in our DFT code (PAW, 480 eV, dipole correction) relaxed up to 6 Å on each side of the interface, and the same atoms of each slab alone, for up to three pairs of endings. The values are those of the pair with the highest work of separation less the cost of its two cuts, which is the potential's less what the bare slabs gain in DFT.", "check_against_measurements": {"summary": "The works were compared with published values for 30 pairs. The 6 pairs of solid elements, whose values rest on estimated surface energies, were 0.27 J/m² off (root mean square), but the 24 of a metal on a carbide, nitride or boride, mostly measured as liquid drops and then raised by 28% (the median by which the solid metals' calculated surface energies exceed their liquids' measured surface tensions), were 1.3 J/m² too high on average, and their differences hardly beat predicting none (1.15 against 1.26 J/m²). The work functions of 41 faces, nearly all of elements, were 0.31 eV off, and 0.11 eV too low on average. Works between other compounds, and the distance, are unchecked. About a fifth of the library was added after this comparison: most of its magnets, ordered alloys and semimetals, every crystal of over 24 atoms, and those with Pr, Nd or a noble gas.", "properties": {"work of separation": {"bar": "missed, with an error in a change of 1.18 J/m², against a bar of 0.45 and 1.44 for predicting no change", "least_change_taken_as_resolved": "1.45 J/m²"}, "contact potential": {"bar": "missed, with an error in a change of 0.41 eV, against a bar of 0.30 and 0.82 for predicting no change", "least_change_taken_as_resolved": "0.45 eV"}}}, "warnings": ["Nothing tests how far the two crystals would react in time, or whether this interface could be grown. Other faces, endings or oxygen contents can give very different values."], "substrate": {"formula": "CoSi2", "space_group": "Fm-3m", "lattice_lengths_A": [5.308, 5.308, 5.308], "face": "(111)", "cells_in_the_ending": 1, "outer_planes_before_relaxing": "Si, Co at 0.8 Å, Si at 1.5 Å", "on_the_relaxed_bare_face": "each element's outermost atom lies at a depth of 0.0 Å for Si and 0.6 Å for Co", "bare_work_function_eV": 5.23}, "film": {"formula": "Pd2Si", "space_group": "P-62m", "lattice_lengths_A": [6.466, 6.466, 3.492], "face": "(0001)", "cells_in_the_ending": 1, "outer_planes_before_relaxing": "Pd₃Si, Pd₃Si₂ at 1.7 Å", "on_the_relaxed_bare_face": "each element's outermost atom lies at a depth of 0.0 Å for Si and 0.1 Å for Pd", "note": "The lattice lengths are the unstrained crystal's, and the bare levels the strained film's.", "bare_work_function_eV": 4.67}, "fit": "1 cell of Pd₂Si(0001) on 3 of CoSi₂(111), with [11-20] along [1-21], in 36.6 Å² and 72 atoms; the film is strained by +0.5% and +0.5% in the plane and −0.9% along its normal", "values": {"work_of_separation_J_per_m2": 2.9, "shortest_distance_across_A": 2.24, "contact_potential_eV": -0.56}, "standard_errors": {"work_of_separation_J_per_m2": 0.04, "contact_potential_eV": 0.07, "shortest_distance_across_A": 0.04}, "definitions": {"work_of_separation_J_per_m2": "The energy to part the interface into two relaxed slabs, with the film still strained.", "shortest_distance_across_A": "The shortest distance between an atom of the substrate and one of the film.", "contact_potential_eV": "The film's work function less the substrate's, on the bare faces that join.", "standard_errors": "Rough allowances for tied endings, a field in a slab, charge in r²SCAN's bands or a semimetal's gap on the k-mesh. They aren't statistical, and leave out the method's own error."}, "search": ["the learned potential PET-MAD, with D3's dispersion, relaxed 32 placings of 2 pairs of endings, and has a work of separation of 3.16 J/m² for this one", "CoSi₂ ends, before relaxing and in one cell of its face, in Si, Co at 0.8 Å, Si at 1.5 Å", "Pd₂Si ends, before relaxing and in one cell of its face, in Pd₃Si, Pd₃Si₂ at 1.7 Å"], "other_endings": ["in the same DFT with Pd₂Si ending in Pd₃Si₂, Pd₃Si at 1.7 Å, which ranks 0.08 J/m² behind: contact potential −0.70 eV and work of separation 2.81 J/m², with a bare work function of 4.53 eV for Pd₂Si and Pd–Si nearest across (its joined cell's furthest atom, of Si, moved 0.22 Å)", "another pair of endings ties with the first, in this ranking or in the potential's alone, so its values could have come first"], "bonding": "shortest distance across 2.24 Å (Si–Co, the film's atom first); contacts within 1.17 times their covalent radii and 0.7 Å of both atoms' shortest: Si–Co 2.7 per nm² at 2.24 Å, Pd–Si 8.2 per nm² at 2.39–2.40 Å, Pd–Co 16.4 per nm² at 2.93–2.95 Å", "structure": {"cell_A": [[0.0, 6.501, 0.0], [-5.63, -3.25, 0.0], [0.0, 0.0, 38.4]], "symbols": "Si Co Si Si Co Si Si Co Si Si Co Si Si Co Si Si Co Si Si Co Si Si Co Si Si Co Si Si Co Si Si Co Si Si Co Si Pd Pd Pd Si Si Pd Pd Pd Si Pd Pd Pd Si Si Pd Pd Pd Si Pd Pd Pd Si Si Pd Pd Pd Si Pd Pd Pd Si Si Pd Pd Pd Si", "substrate_atoms": 36, "positions_from_the_learned_potential_A": [[-3.76, 2.17, 7.2], [-3.76, -0.0, 7.82], [-1.88, 1.08, 8.6], [-3.76, 0.0, 10.12], [-1.88, 1.08, 10.89], [-3.76, 2.17, 11.66], [-1.88, 1.09, 13.18], [-3.78, 2.15, 13.96], [-3.76, -0.0, 14.74], [-3.78, 2.15, 16.2], [-3.75, -0.01, 17.12], [-1.88, 1.13, 17.63], [-0.01, 2.17, 7.2], [-0.0, -0.0, 7.82], [-3.76, -2.17, 8.6], [-0.0, 0.0, 10.12], [-3.76, -2.17, 10.89], [-0.0, 2.17, 11.66], [-3.75, 4.33, 13.18], [-5.61, -1.1, 13.96], [-0.0, 6.5, 14.74], [-5.61, -1.1, 16.2], [-0.0, 6.5, 17.12], [-3.7, 4.3, 17.63], [-1.88, -1.08, 7.2], [-1.88, 3.25, 7.82], [-0.0, 4.33, 8.6], [-1.88, 3.25, 10.12], [-0.01, 4.33, 10.89], [-1.88, -1.08, 11.66], [-0.01, 4.33, 13.18], [-1.88, -1.06, 13.96], [-1.88, 3.25, 14.64], [-1.88, -1.06, 16.2], [-1.88, 3.24, 16.93], [-0.05, 4.3, 17.63], [-1.87, 1.44, 31.2], [-3.43, 4.14, 31.2], [-0.31, 4.14, 31.2], [-5.62, 3.24, 30.9], [-3.75, -0.01, 30.92], [-1.88, -0.74, 29.49], [-5.32, -1.27, 29.48], [-4.05, 1.98, 29.48], [-1.87, 3.24, 29.6], [-1.87, 1.52, 27.79], [-3.36, 4.1, 27.79], [-0.38, 4.1, 27.79], [-5.62, 3.24, 27.72], [-3.75, -0.01, 27.71], [-1.87, -0.7, 26.06], [-5.29, -1.29, 26.06], [-4.09, 1.96, 26.06], [-1.87, 3.24, 26.06], [-1.87, 1.52, 24.33], [-3.37, 4.1, 24.33], [-0.38, 4.1, 24.33], [-5.62, 3.24, 24.33], [-3.75, -0.01, 24.33], [-1.87, -0.68, 22.61], [-5.27, -1.31, 22.61], [-4.11, 1.95, 22.61], [-1.87, 3.24, 22.65], [-1.88, 1.56, 20.91], [-3.32, 4.08, 20.91], [-0.42, 4.08, 20.91], [-5.62, 3.24, 20.94], [-3.75, -0.01, 20.94], [-1.86, -0.62, 19.24], [-5.22, -1.33, 19.24], [-4.16, 1.93, 19.24], [-1.87, 3.24, 19.17]], "relaxed_positions_A": [[-3.76, 2.17, 7.2], [-3.76, -0.0, 7.82], [-1.88, 1.08, 8.6], [-3.76, 0.0, 10.12], [-1.88, 1.08, 10.89], [-3.76, 2.17, 11.66], [-1.89, 1.09, 13.19], [-3.78, 2.17, 13.96], [-3.77, 0.01, 14.73], [-3.78, 2.16, 16.21], [-3.76, 0.0, 17.1], [-1.88, 1.12, 17.62], [-0.01, 2.17, 7.2], [-0.0, -0.0, 7.82], [-3.76, -2.17, 8.6], [-0.0, 0.0, 10.12], [-3.76, -2.17, 10.89], [-0.0, 2.17, 11.66], [-3.77, 4.34, 13.19], [-5.63, -1.08, 13.96], [-0.01, 6.51, 14.73], [-5.62, -1.09, 16.21], [-0.01, 6.5, 17.1], [-3.73, 4.32, 17.62], [-1.88, -1.08, 7.2], [-1.88, 3.25, 7.82], [-0.0, 4.33, 8.6], [-1.88, 3.25, 10.12], [-0.01, 4.33, 10.89], [-1.88, -1.08, 11.66], [-0.02, 4.34, 13.19], [-1.89, -1.06, 13.96], [-1.89, 3.26, 14.65], [-1.89, -1.07, 16.21], [-1.88, 3.25, 16.96], [-0.04, 4.32, 17.62], [-1.88, 1.44, 31.27], [-3.44, 4.15, 31.27], [-0.32, 4.15, 31.27], [-5.63, 3.25, 30.98], [-3.75, -0.0, 30.99], [-1.88, -0.73, 29.56], [-5.32, -1.26, 29.56], [-4.06, 1.98, 29.56], [-1.88, 3.25, 29.68], [-1.88, 1.53, 27.86], [-3.37, 4.11, 27.86], [-0.39, 4.11, 27.86], [-5.63, 3.25, 27.8], [-3.75, -0.0, 27.79], [-1.88, -0.7, 26.14], [-5.29, -1.28, 26.14], [-4.09, 1.97, 26.14], [-1.88, 3.25, 26.14], [-1.88, 1.52, 24.41], [-3.37, 4.11, 24.41], [-0.38, 4.11, 24.41], [-5.63, 3.25, 24.41], [-3.75, -0.0, 24.41], [-1.88, -0.68, 22.68], [-5.28, -1.29, 22.68], [-4.1, 1.96, 22.68], [-1.88, 3.25, 22.7], [-1.88, 1.56, 20.95], [-3.33, 4.09, 20.95], [-0.42, 4.09, 20.95], [-5.63, 3.25, 21.0], [-3.75, -0.0, 20.99], [-1.87, -0.61, 19.28], [-5.22, -1.33, 19.29], [-4.17, 1.93, 19.28], [-1.87, 3.25, 19.2]], "largest_force_eV_per_A": 0.018}, "run_times": ["structure search with the learned potential PET-MAD and D3 (72 atoms): 147 s on 16 vCPUs (AMD EPYC).", "r²SCAN+rVV10 relaxation of a slab in our DFT code, 5 runs (36 to 72 atoms): 29 to 155 s each on 16 vCPUs (AMD EPYC, Intel Xeon).", "r²SCAN+rVV10 single point of a slab in our DFT code, 5 runs (36 to 72 atoms): 26 to 109 s each on 16 vCPUs (AMD EPYC)."]}